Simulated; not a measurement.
{"formula": "Ti4Mn3Ir", "space_group": "Pmmm", "property": "optical response and colour of a metal", "method": {"name": "r²SCAN", "program": "dft", "known_error": "In our tests on 21 metals, its reflectance near 633 nm missed the measured one by 4 percentage points in the median, but by 19 to 28 in copper, TiN and AuAl₂, and in an earlier test by 38 in VN."}, "notes": ["The spectrum is that of independent particles, without local fields or spin–orbit coupling. The free electrons' damping isn't calculated, but taken as 0.1 eV. The transitions between bands are smeared by 0.1 eV, and their lifetimes, which would smooth peaks and dips, are left out.", "A reflectance is a flat surface's at normal incidence, and the colour is that of its mirror reflection in daylight. They and ε are means over polarisations. The film is free-standing and has that mean ε, and the sunlight is AM1.5G. The sphere is far smaller than the wavelength, and a value for a range is a mean over photon energy. The dip is the lowest clear local minimum from 390 to 750 nm, and its place is only rough.", "These are the figures of the magnetic order that is given, and can change much with that order. The plasma energy and colour can be far off if the moments are false.", "The lowest plasmon is taken as the first energy at which ε₁ rises through zero with an ε₂ under 2, or under 5 if that zero is sharp. The strongest peak of energy loss can lie far higher. Over 8 eV ε₁ often grazes zero, so the plasmon can be many eV wide, and another zero could have counted. Its energy hasn't been tested against measurement.", "The remaining notes are on the crystal's structure and ground state.", "r²SCAN can give a metal moments that are too large, or that the real one lacks, and can choose the wrong order."], "structure": {"cell": {"a": 3.014, "b": 4.304, "c": 8.472}, "sites": [["Ti", "1a", 0, 0, 0], ["Ti", "1c", 0, 0, 0.5], ["Ti", "2r", 0, 0.5, 0.2402], ["Mn", "1f", 0.5, 0.5, 0], ["Mn", "2s", 0.5, 0, 0.2484], ["Ir", "1h", 0.5, 0.5, 0.5]], "relaxed_in": "r²SCAN", "starting_structure": "a calculated one from the Alexandria database"}, "values": {"unscreened_plasma_energy_of_free_electrons_eV": 4.43, "least_unscreened_plasma_energy_over_polarisations_eV": 4.16, "polarisation_of_plasmon_and_onset": "along a", "lowest_plasmon_eV": 15.28, "interband_onset_eV": null, "reflectance_percent": {"450 nm": 52, "550 nm": 52, "633 nm": 54, "650 nm": 54}, "permittivity_at_633_nm": {"ε1": 5.0, "ε2": 24}, "dip_in_reflectance": {"wavelength_nm": 500, "reflectance_percent": 51}, "interband_ε2": {"0.5 eV": 45, "0.75 eV": 32, "1 eV": 27, "1.25 eV": 29, "1.5 eV": 31, "2 eV": 24, "3 eV": 24, "5 eV": 13}, "colour_CIELAB": {"L*": 77, "a*": 2, "b*": 0, "C*": 2}, "sunlight_absorbed_by_an_opaque_piece_percent": 43, "daylight_through_a_10_nm_film_percent": 20, "width_of_hyperbolic_range_eV": 0.0, "absorption_of_a_small_sphere_in_water_um2_per_um3": {"400 to 700 nm": 9.7, "700 to 1350 nm": 4.3}, "mean_interband_ε2_from_800_to_2500_nm": 32}, "ground_state": {"method": "r²SCAN", "program": "dft", "energy_above_hull_meV_per_atom": 14, "magnetic_order": "ferrimagnetic"}, "notes_on_the_results": {"notes": ["The free electrons' plasma energy is 4.43 eV (4.7 along a, 4.4 along b and 4.2 along c). The plasmon is given for light polarised along a, where the crystal conducts best. That polarisation's ε₁ first rises through zero at 0.84 eV, but with an ε₂ of 34 that is too damped to count as a plasmon. The lowest zero that is sharp, or has little loss, is the plasmon at 15.28 eV.", "For light polarised along a, the ε₂ of the transitions between bands is already over 1 at 0.3 eV, the lowest energy that is looked at, so no onset is given. A clear window, in which it stays under 1 just above the plasmon, is looked for only where the plasmon lies under 5 eV.", "At 633 nm, depending on the polarisation, it reflects 56% along a, 52% along b and 54% along c, a contrast of 3 points by the unrounded values.", "The absorption of a small sphere of it in water has no strong, clear peak between 0.5 and 5 eV, but rises to 34 μm² per μm³ by 5 eV. The sphere's plasmon needs ε₁ near −3.5 and a small ε₂.", "From 3.44 eV to 3.73 eV, ε₁ is negative for one polarisation and positive for another, and that is the widest of several such stretches. But to count as hyperbolic it has to be larger in size than ε₂ in both, and no such range is 0.05 eV wide. Within that stretch it comes nearest at 3.64 eV, where ε is 1.0 + 23i along a, 1.4 + 24i along b and −1.3 + 23i along c."]}, "run_times": {"this_property": ["r²SCAN single point with independent-particle optics (8 atoms, 768 k-points, 384-point k-mesh for the optics, 131 bands, k·p interpolation between the k-points, spin-polarised): 63 s on 16 vCPUs (AMD EPYC)."]}}